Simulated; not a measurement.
{"guest": "Ru", "face": "Ir(211)", "about": "Ru in place of Ir, from the face inwards. That bears on whether it gathers at the face of a growing film of Ir, or is buried in it. The face was cut from the crystal with a = 3.86 Å. It has (111) terraces three atoms wide, between (100) steps.", "method": "Plane-wave PAW DFT in VASP 6.6.1, with its usual datasets at 450 eV. rev-vdW-DF2 made the structures, from the proposals of the learned potential PET-MAD. RPBE, BEEF-vdW and r²SCAN+rVV10 are single points on those, with all lengths scaled to each one's own lattice. The face is an ideal one, in a small cell with no other defect, and energies are electronic unless they say otherwise. The slab is Ir56, 10.1 Å thick with its lowest 16 atoms held, in a cell of 0.73 nm² by 23.7 Å. Its k-mesh is 3×3 for structures and 4×4 shifted for energies, which are extrapolated from a Gaussian smearing of 0.2 eV, and have a dipole correction. The slab's runs have no spin, and each state was tested for a magnet from one start in rev-vdW-DF2. Against rev-vdW-DF2's, lengths are +0.7% in RPBE, +0.6% in BEEF-vdW, -0.4% in r²SCAN+rVV10. The guest is counted from solid Ru, and the atom that it replaces from solid Ir.", "search": "One Ir atom was replaced in each of 4 of its planes. At each site, PET-MAD relaxed 32 starts up to 1.5 Å off the site, and DFT the lowest one or two that stayed within 2.4 Å of it and left the other atoms on theirs. Any structure in which whole planes of the film had slid was set aside, even if lower, since these values are for the unfaulted film. The guest may be lower between the atoms, on top of the face, or where a neighbour has filled the site, none of which is sought here, and nor is any barrier.", "known_errors": ["Our check against measurements, mostly quoted ones, had only lone atoms in pure metals, with no halogen and only two on a lattice site. It added the interstitials' zero-point energies. For the deepest H's energy against the enthalpy of solution in the bulk, in 14 cases (H), rev-vdW-DF2 was off by a mean 0.11 eV (24% of their mean size), and by 21% in the changes between them, which met our mark. The first figure is 42% in RPBE, 52% in BEEF-vdW and 23% in r²SCAN+rVV10. For the face's state against the deepest, beside the enthalpy of segregation, in 15 cases (C, S, Si and H), rev-vdW-DF2 was off by a mean 0.29 eV (23% of their mean size), and by 56% in the changes between them, which missed our mark. The first figure is 25% in RPBE, 25% in BEEF-vdW and 30% in r²SCAN+rVV10. Those on a lattice site were off by 0.70 eV (50%) and 0.75 eV (79%), against measurements that we had marked beforehand as weak.", "In random samples, the differences between a case's states and tops moved by a mean 0.01 eV (1% of their mean size) and at most 0.10 eV, in 174 cases, with two more k-points each way in rev-vdW-DF2. Lone atoms' formation energies then moved by a mean 0.01 eV (1% of their mean size) and at most 0.14 eV, in 171 cases. The Bader charges' grid wasn't tested.", "Our DFT code, a second code with its own datasets, differed on the energies between states and tops by a mean 0.02 eV (1% of their mean size) and at most 0.14 eV, in 122 cases, and in r²SCAN+rVV10 by a mean 0.02 eV (1% of their mean size) and at most 0.15 eV, in 122 cases. It didn't repeat the formation energies.", "On lattice sites, a larger slab moved those differences in rev-vdW-DF2 by a mean 0.11 eV (13% of their mean size) and at most 0.53 eV, in 18 cases, and the formation energies by a mean 0.09 eV (5% of their mean size) and at most 0.59 eV, in 20 cases.", "Between the atoms, a larger slab moved those differences in rev-vdW-DF2 by a mean 0.08 eV (4% of their mean size) and at most 0.37 eV, in 9 cases, and the formation energies by a mean 0.05 eV (4% of their mean size) and at most 0.20 eV, in 9 cases.", "With three times the starts, on the same potential, 1 of 119 states and 1 of 15 tops were new or over 0.05 eV lower."], "sites": [{"site_under_the_outermost_atoms_Å": 0.0, "the_guest_lies": "in the site", "formation_energy_eV": {"rev-vdW-DF2": 0.12, "RPBE": 0.13, "BEEF-vdW": 0.13, "r²SCAN+rVV10": 0.13, "range": "0.01 eV, 8% of their mean size", "signs": "agree"}, "energy_over_that_at_4.6_Å_eV": {"rev-vdW-DF2": 0.29, "RPBE": 0.3, "BEEF-vdW": 0.29, "r²SCAN+rVV10": 0.32, "range": "0.03 eV, 10% of their mean size", "signs": "agree"}, "in_rev-vdW-DF2": {"move_off_the_site_Å": 0.01, "height_over_the_clean_face's_outermost_atoms_Å": -0.01, "nearest_neighbours_Å": {"Ir": [2.6, 2.6, 2.63, 2.63, 2.69, 2.74, 2.74]}, "bader_charge_e": 0.24, "largest_move_of_a_film_atom_Å": 0.02, "it_and_its_neighbours_Å": "Ru 0.00 0.00 -0.01; Ir 0.94 0.98 -2.22; Ir -0.78 -1.12 -2.23; Ir -2.51 0.30 -0.71; Ir -0.80 2.40 -0.71; Ir 1.79 -1.46 -1.38; Ir -1.74 -2.12 0.00; Ir 1.73 2.13 0.00"}}, {"site_under_the_outermost_atoms_Å": 0.7, "the_guest_lies": "in the site", "formation_energy_eV": {"rev-vdW-DF2": 0.04, "RPBE": 0.05, "BEEF-vdW": 0.05, "r²SCAN+rVV10": 0.04, "range": "0.01 eV, of values near zero", "signs": "agree"}, "energy_over_that_at_4.6_Å_eV": {"rev-vdW-DF2": 0.21, "RPBE": 0.22, "BEEF-vdW": 0.21, "r²SCAN+rVV10": 0.23, "range": "0.02 eV, 9% of their mean size", "signs": "agree"}, "in_rev-vdW-DF2": {"move_off_the_site_Å": 0.04, "height_over_the_clean_face's_outermost_atoms_Å": -0.74, "nearest_neighbours_Å": {"Ir": [2.63, 2.63, 2.65, 2.65, 2.68, 2.69, 2.69, 2.73, 2.73]}, "bader_charge_e": 0.31, "largest_move_of_a_film_atom_Å": 0.01, "it_and_its_neighbours_Å": "Ru 0.00 0.00 -0.74; Ir 2.50 -0.29 0.00; Ir 0.78 -2.40 0.00; Ir 0.83 1.07 -3.02; Ir -0.89 -1.03 -3.02; Ir 1.73 -1.41 -2.24; Ir -0.87 2.46 -1.37; Ir -2.59 0.36 -1.37; Ir -1.74 -2.10 -0.71; Ir 1.71 2.12 -0.71"}}, {"site_under_the_outermost_atoms_Å": 2.2, "the_guest_lies": "in the site", "formation_energy_eV": {"rev-vdW-DF2": -0.21, "RPBE": -0.21, "BEEF-vdW": -0.2, "r²SCAN+rVV10": -0.23, "range": "0.03 eV, 14% of their mean size", "signs": "agree"}, "energy_over_that_at_4.6_Å_eV": {"rev-vdW-DF2": -0.04, "RPBE": -0.04, "BEEF-vdW": -0.04, "r²SCAN+rVV10": -0.05, "range": "0.01 eV, of values near zero", "signs": "agree"}, "in_rev-vdW-DF2": {"move_off_the_site_Å": 0.02, "height_over_the_clean_face's_outermost_atoms_Å": -2.23, "nearest_neighbours_Å": {"Ir": [2.6, 2.6, 2.68, 2.71, 2.72, 2.72, 2.72, 2.72, 2.73, 2.73, 2.75, 2.75]}, "bader_charge_e": 0.36, "largest_move_of_a_film_atom_Å": 0.02, "it_and_its_neighbours_Å": "Ru 0.00 0.00 -2.23; Ir -0.93 -0.98 -0.01; Ir 0.78 1.11 -0.01; Ir 1.70 -1.39 -3.77; Ir -1.74 1.42 -0.72; Ir 0.85 1.06 -4.58; Ir -0.87 -1.04 -4.58; Ir -1.71 -2.11 -2.25; Ir 1.73 2.10 -2.25; Ir 0.86 -2.45 -1.39; Ir 2.58 -0.35 -1.39; Ir -0.88 2.48 -3.03; Ir -2.60 0.37 -3.03"}}, {"site_under_the_outermost_atoms_Å": 4.6, "the_guest_lies": "in the site", "formation_energy_eV": {"rev-vdW-DF2": -0.17, "RPBE": -0.17, "BEEF-vdW": -0.16, "r²SCAN+rVV10": -0.18, "range": "0.02 eV, 12% of their mean size", "signs": "agree"}, "in_rev-vdW-DF2": {"move_off_the_site_Å": 0.01, "height_over_the_clean_face's_outermost_atoms_Å": -4.59, "nearest_neighbours_Å": {"Ir": [2.7, 2.7, 2.71, 2.71, 2.71, 2.71, 2.71, 2.72, 2.72, 2.72, 2.72, 2.72]}, "bader_charge_e": 0.31, "largest_move_of_a_film_atom_Å": 0.02, "it_and_its_neighbours_Å": "Ru 0.00 0.00 -4.59; Ir -0.84 -1.07 -2.26; Ir 0.88 1.04 -2.26; Ir 1.72 -1.41 -6.13; Ir -0.85 -1.06 -6.94; Ir 0.87 1.04 -6.94; Ir -2.58 0.35 -5.37; Ir -0.86 2.45 -5.37; Ir -1.72 -2.11 -4.59; Ir 1.72 2.10 -4.59; Ir -1.73 1.41 -3.04; Ir 0.86 -2.46 -3.79; Ir 2.58 -0.35 -3.79"}}], "run_times": ["a search with the learned potential PET-MAD, 5 runs (56 atoms): 47 to 81 s each on 16 vCPUs (AMD EPYC, Intel Xeon).", "rev-vdW-DF2 single point on a slab in our DFT code, 5 runs (56 atoms): 38 to 128 s each on 16 vCPUs (AMD EPYC, Intel Xeon).", "r²SCAN+rVV10 single point on a slab in our DFT code, 5 runs (56 atoms): 148 to 525 s each on 16 vCPUs (AMD EPYC, Intel Xeon)."]}